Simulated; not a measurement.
{"formula": "Sr2Rh2Sb", "space_group": "C2/c", "property": "orbital make-up of the electronic states", "method": {"name": "r²SCAN, with Löwdin's projections of the states", "program": "our DFT code", "known_error": "In our tests on 61 crystals, our DFT code and VASP agreed within 0.05 eV on a centre and 1 point on a share nine times in ten, but another choice of orbitals often changes a share by 10 to 60% of itself, and typically moves a centre by 0.1 eV, or by 0.3 for an early metal's d and 0.7 for a metal's p."}, "notes": ["Our DFT code projects the states on free atoms' orbitals, made orthogonal by Löwdin's method, and our own script averages over energy, so counts and shares are approximate.", "A shell's centre is the mean energy of the middle 80% of its filled states, over all its element's atoms, and its marks are the means around their 10% and 90% points. Its count includes its share of the bonds, so a formally empty shell has one too.", "Energies are from the Fermi level, and states are counted down to −12 eV, or −17 for Sb 5s and Sb 5p. A shell may have gaps between its marks, so its centre is a mean and needn't be a level. Weight in a distant band can pull a mark far out, and the centre too.", "Densities of states are of both spins, and are converged to about 5%, except beside narrow peaks and in dips. Those at the Fermi level are averaged over about 0.1 eV, so beside a steep edge they take in its tail.", "The rest of the states lies in shells that aren't named, such as most elements' outer s, or in no orbital, as between the atoms. Most metals' empty p shells aren't projected on, so their neighbours' counts and shares take in part of that weight.", "The empty d shell of Sr is projected on for the shares, and not for the counts.", "The d shell of Sr is wide enough to take in part of the neighbours' states, so its weight at the Fermi level can be too high.", "These states are calculated without spin–orbit coupling, which would split Sb 5p."], "values": {"filled_shells": {"Rh 4d": {"electrons_per_atom": 8.8, "centre_eV": -1.92, "lower_mark_eV": -3.5, "upper_mark_eV": -0.8}, "Sb 5s": {"electrons_per_atom": 1.7, "centre_eV": -9.99, "lower_mark_eV": -10.3, "upper_mark_eV": -5.5}, "Sb 5p": {"electrons_per_atom": 3.8, "centre_eV": -3.54, "lower_mark_eV": -4.7, "upper_mark_eV": -0.9}}, "states_at_the_fermi_level_per_eV_per_atom": 0.2, "mean_states_per_eV_per_atom_in_ranges_from_the_fermi_level": {"−1.5 to 0 eV": 0.87, "−0.3 to 0 eV": 0.34, "0 to 0.3 eV": 0.26, "0 to 1.5 eV": 0.54}, "shares_at_the_fermi_level_percent": {"Rh 4d": 34, "Sr 4d": 25, "Sb 5p": 16, "Sb 5s": 2, "the rest": 23}, "states_at_the_fermi_level_per_eV_per_atom_of_its_element": {"Sr 4d": 0.12, "Rh 4d": 0.17, "Sb 5s": 0.021, "Sb 5p": 0.16}}, "structure": {"cell": {"a": 10.172, "b": 6.011, "c": 8.126, "beta": 102.25}, "sites": [["Sr", "8f", 0.1475, 0.1366, 0.1459], ["Rh", "8f", 0.1327, 0.3628, 0.5008], ["Sb", "4e", 0, 0.6123, 0.25]], "relaxed_in": "r²SCAN", "starting_structure": "a calculated one from the Alexandria database"}, "ground_state": {"method": "r²SCAN", "program": "our DFT code", "energy_above_hull_meV_per_atom": 43, "magnetic_order": "none"}, "notes_on_the_results": {"notes": ["Within 1.5 eV of the Fermi level the density of states, per eV and atom and averaged over about 0.1 eV, is highest (2.25) at the lower end of that range. Within 1.5 eV of the Fermi level it is lowest (0.17) at +0.05 eV."]}, "run_times": {"this_property": ["Our DFT code, r²SCAN single point with density of states, 2 runs (10 atoms, 245 k-points, 1,521-point k-mesh for the density of states): 33 to 51 s each on 16 vCPUs (AMD EPYC).", "Of these, the runs added for the analysis of the shells (methods run: r²SCAN) used 8.8 vCPU-minutes.", "Of these, the runs added for the analysis of the Fermi level (methods run: r²SCAN) used 14 vCPU-minutes.", "A calculation may also rest on runs that weren't added for it."]}}